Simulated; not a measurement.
{"formula": "BaPtAgIn", "space_group": "R3m", "property": "relaxed structure and formation energy", "method": {"name": "r²SCAN", "program": "our DFT code", "known_error": "On alloys and other crystals with few anions or none in our tests, it missed measured formation enthalpies by 0.05 eV per atom and volumes by 1.5% on average. Its competing phases and elements may have used any of our builds. Put on one zero, their energies agreed within 0.13 meV per atom in nine of ten, but about one magnetic run in fifty ended in another state."}, "notes": ["A learned potential took the relaxation's first steps, and DFT finished it. No distortion of lower symmetry was looked for, except any that an order of spins or orbitals brings, so the crystal may be unstable against one.", "The values with spin–orbit coupling rest on a further run, with no atom moved. All the others leave it out. In our tests on six compounds, our DFT code and VASP differed by 0.01 eV per atom on average in the coupling's effect on the formation energy.", "The hull is built from a list of measured and predicted phases of these elements, in the same method. Most of those were relaxed by a learned potential and then loosely by DFT, which in a few left the potential's cell as it was.", "In our tests the cohesive energies of 22 transition metals missed by 0.4 eV per atom on average, and a compound carries its elements' errors in proportion.", "The states at the Fermi level are averaged over about 0.1 eV.", "The formation energy is relative to bcc Ba, fcc Pt, fcc Ag and tetragonal In.", "Our list of phases has no other structure of this formula, so none was compared."], "structure": {"cell": {"a": 4.735, "c": 16.747}, "sites": [["Ba", "3a", 0, 0, 0], ["Pt", "3a", 0, 0, 0.1956], ["Ag", "3a", 0, 0, 0.8029], ["In", "3a", 0, 0, 0.5154]], "relaxed_in": "r²SCAN", "before_relaxation": {"source": "a calculated one from the Alexandria database", "space_group": "R3m", "cell": {"a": 4.781, "c": 16.807}, "sites": [["Ba", "3a", 0, 0, 0], ["Pt", "3a", 0, 0, 0.1966], ["Ag", "3a", 0, 0, 0.8018], ["In", "3a", 0, 0, 0.5184]]}}, "values": {"formation_energy_eV_per_atom": -0.578, "energy_above_hull_meV_per_atom": 55, "cohesive_energy_eV_per_atom": 3.82, "band_gap_eV": 0.0, "states_at_fermi_level_per_eV_per_atom": 0.51, "unenhanced_sommerfeld_coefficient_mJ_per_K2_per_mol_of_atoms": 1.2, "density_g_per_cm3": 8.5, "volume_Å3_per_atom": 27.1, "magnetic_order": "none", "formation_energy_with_spin_orbit_eV_per_atom": -0.558, "band_gap_with_spin_orbit_eV": 0.0, "states_at_fermi_level_with_spin_orbit_per_eV_per_atom": 0.51, "dimensions_of_bonding": 3, "is_polar": true, "nearest_neighbours_Å": {"Pt–In": 2.74, "Ag–In": 2.84, "Ba–Pt": 3.28}, "neighbours": {"Ba": "4 Pt (1 at 3.28 and 3 at 3.58 Å), 4 Ag (1 at 3.30 and 3 at 3.56 Å) and 6 In (3 at 3.73 and 3 at 4.10 Å)", "Pt": "3 In at 2.74 Å, 3 Ag at 2.91 Å and 4 Ba (1 at 3.28 and 3 at 3.58 Å)", "Ag": "3 In at 2.84 Å, 3 Pt at 2.91 Å and 4 Ba (1 at 3.30 and 3 at 3.56 Å)", "In": "3 Pt at 2.74 Å, 3 Ag at 2.84 Å and 6 Ba (3 at 3.73 and 3 at 4.10 Å) [distorted icosahedron]"}, "lowest_mixture_of_other_formulas": [{"formula": "Ba3Pt4In4", "space_group": "Immm", "share_of_atoms": 0.688, "formation_energy_eV_per_atom": -0.833, "structure_is_from": "OQMD"}, {"formula": "BaAg5", "space_group": "P6/mmm", "share_of_atoms": 0.25, "formation_energy_eV_per_atom": -0.164, "structure_is_from": "the Materials Project"}, {"formula": "BaAg2", "space_group": "P6/mmm", "share_of_atoms": 0.062, "formation_energy_eV_per_atom": -0.291, "structure_is_from": "the Materials Project"}], "energy_above_that_mixture_meV_per_atom": 55}, "notes_on_the_results": {"notes": ["The BaAg₂ in the mixture lies 7 meV per atom below a measured form, which is in space group Imma (COD 2009180).", "No lower state came from starting with parallel or opposed spins."]}, "run_times": {"relaxation_and_ground_state": ["The learned potential PET-MAD, first guess at the structure, which DFT may not use (4 atoms): 12 s on 4 vCPUs (AMD EPYC).", "Our DFT code, r²SCAN single point, 8 runs: from 8 s (4 atoms, 320 k-points, light settings) to 35 s (8 atoms, 160 k-points, spin-polarised, light settings) on 4 vCPUs (AMD EPYC), summing to 2.0 min.", "Our DFT code, r²SCAN single point (8 atoms, 200 k-points, spin-polarised, light settings): 12 s on 16 vCPUs (AMD EPYC).", "Our DFT code, r²SCAN relaxation (4 atoms, 432 k-points, 5 steps): 18 s on 4 vCPUs (AMD EPYC).", "Our DFT code, r²SCAN relaxation (4 atoms, 1,960 k-points, 4 steps): 21 s on 16 vCPUs (AMD EPYC).", "Our DFT code, r²SCAN single point with band energies (4 atoms, 500 k-points, bands at 196 k-points): 26 s on 4 vCPUs (AMD EPYC).", "Our DFT code, r²SCAN single point with density of states (4 atoms, 1,600 k-points): 34 s on 4 vCPUs (AMD EPYC).", "Our DFT code, r²SCAN+SOC single point with density of states (4 atoms, 1,600 k-points): 26 s on 16 vCPUs (AMD EPYC).", "Together these used 30 vCPU-minutes."]}}